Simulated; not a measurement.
{"formula": "FeAu3O6", "space_group": "C2/m", "property": "lattice thermal conductivity", "of": {"temperature_K": 600}, "method": {"name": "the phonons' Boltzmann equation with three-phonon, four-phonon and isotope scattering but none by spins, and wave-like tunnelling between branches, on forces from r²SCAN+U", "program": "The DFT code, phono3py 4.13 and FourPhonon 1.3, with our own scripts for the force constants", "known_error": "In our test of r²SCAN near 300 K on 44 crystals that are bonded in three dimensions, it lay typically 13% above single crystals' measured values and 50% above polycrystals', and one in ten was off by a factor of 2. None of those was a metal or a magnet, or held hydrogen."}, "notes": ["The crystal is taken as perfectly ordered, and any mixing of its elements on one kind of site, as in a solid solution, would usually lower the conductivity, and greatly if their masses differ widely.", "The conductivity is a mean over directions, for the perfect lattice as it is at 0 K, whether or not that survives to this temperature.", "The force constants were fitted to the forces in 70 randomly displaced supercells, with Born charges found by perturbation theory with PBEsol+U, on the crystal as relaxed in that, with a U of 3.5 eV on Fe.", "The forces are those of the antiferromagnetic state that was calculated, at 0 K. Heat that the spins carry is left out, and so is their scattering of phonons. That scattering would lower the lattice's part, above all where the spins are disordered. In our test at 300 K, MnF₂, MnO and MnTe, and NiO and Fe₂O₃ with a U, came out at 0.7 to 1.4 times their measured conductivities, but Cr₂O₃ at 3.4 times.", "The strongest bonds set the cubic forces' share, which says little of a loosely held atom.", "The carriers' medians are weighted by the heat that each mode carries, and that of the free path needn't be the product of the other two. These medians follow whichever modes still carry the heat, so more scattering can raise them.", "The carriers' speed along a direction is only its part that way, and the figures that name no direction are of the mean.", "Branches are counted from the lowest at each wavevector.", "The phonons' mesh has 990 wavevectors, and a listed mode's share of the heat is that of all its equivalent wavevectors together. The modes nearest Γ also stand for the longer waves that the mesh misses, so their shares, and those of the lowest frequencies, depend on the mesh.", "Tunnelling between branches is in the conductivity, and is left out of the shares of the heat and of the medians.", "An element's sites are numbered in the order in which the structure lists them.", "The heat capacity and the diffusivity too are the vibrations' alone.", "Wavevectors q are in the reciprocal axes of the conventional cell.", "The values leave out spin–orbit coupling.", "The remaining notes are on the crystal's structure and ground state.", "In our tests on oxides, the gap in r²SCAN with a U missed measured ones by 0.5 eV on average, and was about as often too wide as too narrow.", "r²SCAN+U can choose the wrong magnetic order, or give one to a crystal that really has none."], "values": {"conductivity_W_per_m_K": 7.7, "conductivity_by_axis_W_per_m_K": {"a": 7.8, "b": 8.9, "c": 6.2}, "principal_conductivities_W_per_m_K": [2.7, 8.9, 11], "isotopically_pure_conductivity_W_per_m_K": 7.7, "conductivity_in_100_nm_grains_W_per_m_K": 5.7, "conductivity_by_axis_within_one_100_nm_grain_W_per_m_K": {"a": 5.6, "b": 6.8, "c": 4.8}, "frequency_below_which_heat_is_carried_in_100_nm_grains_cm-1": {"50%": 80, "90%": 170}, "percent_of_heat_by_the_lowest_three_branches_in_100_nm_grains": 61, "lattice_thermal_diffusivity_mm2_per_s": 2.6, "isochoric_heat_capacity_MJ_per_m3_K": 2.95, "heat_carriers": {"median_free_path_nm": 23, "median_speed_km_per_s": 2.7, "median_lifetime_ps": 7.8, "percent_of_heat_capacity_that_carries_half_the_heat": 2.2}, "heat_carriers_along_the_best_direction": {"median_speed_km_per_s": 2.5, "median_lifetime_ps": 8.4, "percent_of_heat_capacity_that_carries_half_the_heat": 1.0}, "heat_carriers_along_the_worst_direction": {"median_speed_km_per_s": 1.3, "median_lifetime_ps": 7.4, "percent_of_heat_capacity_that_carries_half_the_heat": 1.0}, "frequency_below_which_heat_is_carried_cm-1": {"50%": 67, "90%": 151}, "percent_of_heat_by_frequency_cm-1": {"0 to 20": 7, "20 to 40": 18, "40 to 60": 17, "60 to 80": 18, "80 to 100": 13, "100 to 120": 8, "120 to 140": 6, "140 to 160": 5, "160 to 180": 2, "180 to 200": 2, "over 200": 5}, "percent_of_heat_by_branch": {"1": 22, "2": 27, "3": 20, "4": 7, "5": 4, "6": 6, "7 to 30": 14}, "modes_that_carry_the_most_heat": [{"branch": 2, "at": "q = (0, 1/9, 0)", "equivalent_wavevectors": 2, "frequency_cm-1": 17, "speed_km_per_s": 2.8, "lifetime_ps": 220, "percent_of_heat": 2.4}, {"branch": 3, "at": "q = (1/5, 0, 0)", "equivalent_wavevectors": 2, "frequency_cm-1": 36, "speed_km_per_s": 6.2, "lifetime_ps": 34, "percent_of_heat": 2.4}, {"branch": 1, "at": "q = (1/5, 0, 0)", "equivalent_wavevectors": 2, "frequency_cm-1": 19, "speed_km_per_s": 2.8, "lifetime_ps": 110, "percent_of_heat": 1.5}, {"branch": 3, "at": "q = (1/5, 1/9, 0)", "equivalent_wavevectors": 4, "frequency_cm-1": 46, "speed_km_per_s": 5.2, "lifetime_ps": 19, "percent_of_heat": 1.4}, {"branch": 3, "at": "q = (0, 1/9, 0)", "equivalent_wavevectors": 2, "frequency_cm-1": 31, "speed_km_per_s": 5.3, "lifetime_ps": 36, "percent_of_heat": 1.4}, {"branch": 3, "at": "q = (0, 0, 1/11)", "equivalent_wavevectors": 2, "frequency_cm-1": 30, "speed_km_per_s": 6.1, "lifetime_ps": 20, "percent_of_heat": 1.3}, {"branch": 2, "at": "q = (1/5, 1/9, 1/11)", "equivalent_wavevectors": 4, "frequency_cm-1": 37, "speed_km_per_s": 3.7, "lifetime_ps": 34, "percent_of_heat": 1.2}, {"branch": 2, "at": "q = (1/5, 1/9, 0)", "equivalent_wavevectors": 4, "frequency_cm-1": 29, "speed_km_per_s": 3.6, "lifetime_ps": 29, "percent_of_heat": 1.1}], "heat_capacity_weighted_anharmonic_linewidth_percent_of_frequency": 2.4, "cubic_forces_at_classical_thermal_displacements_percent_of_harmonic": 19, "four_phonon_percent_of_heat_carrying_phonons_scattering": 15, "tunnelling_percent_of_conductivity": 4}, "structure": {"cell": {"a": 9.36, "b": 6.309, "c": 4.382, "beta": 90.78}, "sites": [["Fe", "2a", 0, 0, 0], ["Au", "2b", 0, 0.5, 0], ["Au", "4f", 0.25, 0.25, 0.5], ["O", "4i", 0.1721, 0, 0.7172], ["O", "8j", 0.0837, 0.2486, 0.217]], "relaxed_in": "r²SCAN+U (U = 2.5 eV on Fe)", "starting_structure": "a guess, made by putting other elements into another crystal's structure, and relaxing or resizing it with learned potentials"}, "ground_state": {"method": "r²SCAN+U", "program": "dft", "energy_above_hull_meV_per_atom": 0, "magnetic_order": "antiferromagnetic"}, "notes_on_the_results": {"notes": ["The direction of the lowest principal value lies 39° from c.", "The conductivity would be 17% higher without four-phonon scattering, and 1% lower in the relaxation-time approximation.", "Our own correction for the longest sound waves, which phono3py's mesh samples poorly, gives 8% of the conductivity.", "The grains' walls are taken to scatter every phonon. The conductivity in grains includes 0.34 W/(m K) of tunnelling, which was calculated again with the walls' scattering added to the modes' widths. The values by axis within one grain include tunnelling.", "Tunnelling isn't calculated again for the mean values without four-phonon scattering and with one isotope of each element, but is held at 0.33 W/(m K).", "By the fitted force constants, the lowest optical mode at Γ is 102 cm⁻¹, with 94% of its kinetic energy on Au (71% on Au1 and 23% on Au2); and the lowest mode of the waves that double the cell, at q = (1, 0, 1/2), is 38 cm⁻¹, with 85% of its kinetic energy on Au (52% on Au2 and 33% on Au1) and 12% on O. Under 40 cm⁻¹ the fit can be off by tens of cm⁻¹, and can hide a weak instability. A mode can be low because its atoms are heavy, so these shares needn't show which atom is held most loosely.", "A separate calculation of its harmonic spectrum, by frozen waves, found no imaginary mode at its own wavevectors."]}, "run_times": {"this_property": ["Drawing of randomly displaced supercells: 4 s on 4 vCPUs (Intel Xeon).", "r²SCAN+U single point, 74 runs (spin-polarised): from 19 s (60 atoms, 2×2×2 k-mesh) to 91 s (100 atoms, 12 k-points) on 16 vCPUs, summing to 53 min.", "PBEsol+U single point (20 atoms, 48 k-points, spin-polarised): 20 s on 4 vCPUs (AMD EPYC).", "PBEsol+U single point, 2 runs (20 atoms, spin-polarised): 16 s (144 k-points) and 17 s (192 k-points) on 16 vCPUs (AMD EPYC).", "PBEsol+U relaxation (20 atoms, 75 k-points, spin-polarised, 6 steps): 15 s on 16 vCPUs (AMD EPYC).", "PBEsol+U single point with band energies, 3 runs (20 atoms, 144 k-points, spin-polarised): from 15 s (bands at 15 k-points) to 34 s (bands at 145 k-points) on 16 vCPUs (AMD EPYC), summing to 69 s.", "PBEsol+U DFPT permittivity and Born charges with their ground state (20 atoms, 96 k-points, further k-points of its own for the field's response, spin-polarised): 2.8 min on 16 vCPUs (AMD EPYC).", "phono3py and FourPhonon, phonon Boltzmann transport with three-phonon scattering and randomly sampled four-phonon processes, after a fit of force constants to given forces (10 atoms, 990 three-phonon q-points): 7.8 min on 16 vCPUs (AMD EPYC).", "Together these used 18 vCPU-hours."]}}